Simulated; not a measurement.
{"formula": "Rb2HgSnSe4", "space_group": "I-42m", "property": "effective masses", "method": {"name": "r²SCAN+rVV10 without spin–orbit coupling or phonons, as the bare bands' conductivity masses, averaged over each edge's carriers at 300 K", "program": "The DFT code and BoltzTraP2 26.3.1", "known_error": "In our tests against HSE06 with spin–orbit coupling, r²SCAN's mean masses were 8% off for the electrons of 12 semiconductors and 13% off for the holes of nine, which were mostly too light."}, "notes": ["A carrier's mass is the harmonic mean over directions.", "The distance to the next band is the least at one k-point, among the states within 0.1 eV of the edge.", "Spin–orbit coupling on its heavy atoms can change the masses markedly.", "Spin–orbit coupling splits a degenerate valence top, and can make the holes' density-of-states mass lighter.", "Coordinates of k are in the reciprocal axes of the conventional cell.", "The remaining notes are on the crystal's structure and ground state.", "The gap in r²SCAN+rVV10 is typically 20 to 30% too narrow, by our tests.", "With spin–orbit coupling a gap in r²SCAN+rVV10 is usually too narrow, so it needn't be nearer the real one than the gap without."], "caution": "Some of these results are doubtful; see the notes after them.", "structure": {"cell": {"a": 8.242, "c": 7.067}, "sites": [["Rb", "4c", 0, 0.5, 0], ["Hg", "2a", 0, 0, 0], ["Sn", "2b", 0, 0, 0.5], ["Se", "8i", 0.1681, 0.1681, 0.2679]], "relaxed_in": "r²SCAN+rVV10", "starting_structure": "a calculated one, made by putting other elements into a structure from the Materials Project or the Crystallography Open Database and relaxing it with the learned potential PET-OMat"}, "values": {"electron_mass_mₑ": 0.4, "electron_masses_by_direction_mₑ": {"in the ab plane": 0.62, "along c": 0.23}, "electron_density_of_states_mass_mₑ": 0.83, "effective_density_of_conduction_states_at_300_K_per_cm3": 1.9e+19, "conduction_bottom_at": "near k = (0, 0, 0.52)", "distance_to_the_next_conduction_band_eV": 0.98, "hole_mass_mₑ": 1.4, "hole_masses_by_direction_mₑ": {"in the ab plane": 1.4, "along c": 1.3}, "hole_density_of_states_mass_mₑ": 2.7, "effective_density_of_valence_states_at_300_K_per_cm3": 1.1e+20, "valence_top_at": "Γ", "distance_to_the_next_valence_band_eV": 0.0}, "ground_state": {"method": "r²SCAN+rVV10", "program": "dft", "energy_above_hull_meV_per_atom": 0, "magnetic_order": "none"}, "notes_on_the_results": {"notes": ["Two bands meet at the valence top, to within 5 meV.", "HSE06 puts the conduction bottom at Γ, so the electrons' masses may differ from these."]}, "run_times": {"this_property": ["r²SCAN+rVV10 single point with band energies, 2 runs (8 atoms, 45 k-points): 18 s (bands at 1 k-point) and 21 s (bands at 30 k-points) on 4 vCPUs (Intel Xeon).", "r²SCAN+rVV10 single point with band energies, 5 runs (8 atoms, 45 k-points): from 7 s (bands at 158 k-points) to 59 s (bands at 320 k-points) on 16 vCPUs, summing to 1.9 min.", "BoltzTraP2, band interpolation and Boltzmann transport (8 atoms, 4 bands, 569 irreducible k-points): 12 s on 4 vCPUs (Intel Xeon).", "Together these used 34 vCPU-minutes."]}}